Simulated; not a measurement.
{"formula": "La2MgZnSe5", "space_group": "Cmc2_1", "property": "band gap under pressure", "method": {"name": "r²SCAN, from cells of slightly less and more volume with the shape and atoms relaxed, at 0 K", "program": "dft", "known_error": "In our tests of r²SCAN on nine mostly stiff crystals without moments, the gap's dE/d ln V was on average 1.0 eV from the measured one and its dE/dP 7 meV per GPa, though a soft crystal's error per GPa can be many times that."}, "notes": ["The remaining notes are on the crystal's structure and ground state.", "The gap in r²SCAN is typically 20 to 30% too narrow, by our tests."], "caution": "Some of these results are doubtful; see the notes after them.", "values": {"gap_slope_with_pressure_meV_per_GPa": -23.1, "gap_slope_with_log_volume_eV": 1.49, "least_direct_gap_slope_with_log_volume_eV": 0.74, "hydrostatic_bulk_modulus_GPa": 64.7}, "structure": {"cell": {"a": 4.119, "b": 17.619, "c": 12.137}, "sites": [["La", "4a", 0, 0.1149, 0], ["La", "4a", 0, 0.1319, 0.3837], ["Mg", "4a", 0, 0.2036, 0.6749], ["Zn", "4a", 0, 0.4423, 0.2339], ["Se", "4a", 0, 0.0483, 0.63], ["Se", "4a", 0, 0.2882, 0.0246], ["Se", "4a", 0, 0.3115, 0.33], ["Se", "4a", 0, 0.3544, 0.6871], ["Se", "4a", 0, 0.4969, 0.9118]], "relaxed_in": "r²SCAN", "starting_structure": "a calculated one from the Alexandria database"}, "ground_state": {"method": "r²SCAN", "program": "dft", "energy_above_hull_meV_per_atom": 17, "band_gap_eV": 1.37, "magnetic_order": "none"}, "notes_on_the_results": {"notes": ["With 2% less and more volume (steps of 0.02 in ln V), and the shape and atoms relaxed, the pressure changes by +1.35 and −1.24 GPa, which is a bulk modulus of 64.7 GPa. Each 1% of volume changes a by 0.26%, b by 0.37% and c by 0.37%.", "The r²SCAN gap changes by −32 meV when squeezed and by +28 meV when stretched, so dE/d ln V is 1.49 eV and dE/dP is −23.1 meV per GPa.", "The least direct gap changes by −16 meV when squeezed and by +14 meV when stretched, so its dE/d ln V is 0.74 eV and its dE/dP is −11.5 meV per GPa.", "A slope of under 1 eV in the volume is within the method's error, so even its sign is unsure."]}, "run_times": {"this_property": ["r²SCAN relaxation in a fixed cell, 6 runs (18 atoms, 120 k-points): from 35 s to 83 s (both of those: 5 steps) on 16 vCPUs, summing to 5.5 min.", "r²SCAN single point with band energies, 3 runs (18 atoms, 24 k-points, bands at 55 k-points): 10 to 28 s each on 16 vCPUs, summing to 50 s.", "Together these used 1.7 vCPU-hours."]}}